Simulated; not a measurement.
{"title": "Bi dissolved in ZrB₂", "series": ["Bi in conducting borides, oxides and phosphides, on a metal's site", "Bi in conducting borides, oxides and phosphides, on a non-metal's site", "Guests in ZrB₂, on the B site", "Guests in ZrB₂, on the Zr site"], "method": "Plane-wave PAW DFT in our DFT code, in a neutral periodic cell of the ideal crystal, of fixed size, at 0 K, with no zero-point energy or spin–orbit coupling. The learned potential PET-OMat-S 1.0 proposed starting structures, and gives none of the values. r²SCAN relaxed them with quicker settings: a 2×2×2 k-mesh, a smearing of 0.2 eV, coarser grids, larger cores for a host's late metals, and plane waves that fade out around 390 eV. r²SCAN's energies are single points at those structures, on a 5×5×5 mesh (interpolated from a coarser one) with that cutoff at 390 eV and a search for lower electronic and magnetic states, and are extrapolated from a smearing of 0.1 eV to none. PBEsol, RPBE and optB86b-vdW gave single points on the coarse mesh, with spin only where r²SCAN has moments and with those structures stretched to each one's own lattice, and take r²SCAN's correction for the mesh.", "definitions": "A solution energy is that of putting one guest atom in the crystal, and is positive where that costs energy. The guest comes from rhombohedral Bi. A removed host atom goes to a reservoir at either of two limits. Each is where the host meets that pure element (hexagonal close-packed Zr; α-rhombohedral B) or, if that comes first, where the other element's vacancies cost nothing. Each method has its own limits, which are named as in r²SCAN. These are outer bounds, which ignore antisites, the host's other compounds and any that the guest would form. A relaxation volume is by how much the defect would swell the crystal at a fixed shape (which the bulk modulus also assumes), from the cell's pressure. The strain energy is roughly what that swelling would take off the solution energy, and hasn't been taken off. A route's highest saddle includes the making of any vacancy, and so is its activation energy in equilibrium, along its easiest direction. Routes and sites that aren't listed aren't compared, and may be lower.", "known_errors": "These solution energies haven't been checked against measurements. In compounds, activation energies were on average 51% off the measured ones, and 9 of 10 were too high. That misses our mark for the values. In tests, a final mesh 1.6 times as dense moved 9 solution energies by 0.03 eV on average (0.9% of their size, and 0.06 eV at most). Cells of twice the size moved 15 solution energies by 0.05 eV on average (1.4% of their size, and 0.19 eV at most). VASP in our DFT code's place moved 9 solution energies by 0.01 eV on average (0.3% of their size, and 0.03 eV at most).", "doubts": ["Some of these results are doubtful; see the notes after them."], "host": {"name": "ZrB₂", "structure": "AlB₂ type", "space_group": "P6/mmm (191)", "r²SCAN lattice constants, Å": [3.168, 3.168, 3.551], "r²SCAN bulk modulus, GPa": 243, "supercell": "192 sites, at least 12.67 Å from their images", "formation energy, eV per atom": {"r²SCAN": -1.07, "PBEsol": -1.08, "RPBE": -1.0, "optB86b-vdW": -1.05}, "r²SCAN mean Bader charges, e": {"Zr": 1.65, "B": -0.83}, "r²SCAN chemical potentials, in eV from the pure elements'": {"Zr-rich": {"Zr": 0.0, "B": -1.6}, "B-rich": {"Zr": -3.2, "B": 0.0}}}, "sites": {"on the Zr site": {"solution energy, eV": {"against pure Zr": {"r²SCAN": 8.52, "PBEsol": 8.11, "RPBE": 7.99, "optB86b-vdW": 8.08}, "Zr-rich": {"r²SCAN": 8.52, "PBEsol": 8.11, "RPBE": 7.99, "optB86b-vdW": 8.08}, "B-rich": {"r²SCAN": 5.32, "PBEsol": 4.87, "RPBE": 5.0, "optB86b-vdW": 4.92}}, "agreement": "r²SCAN, PBEsol, RPBE and optB86b-vdW put its value against pure Zr from 7.99 to 8.52 eV, a spread of 6% of r²SCAN's value.", "in r²SCAN": {"guest's nearest atoms' distances, Å": {"B": [2.63, 2.63, 2.63, 2.63, 2.63, 2.63, 2.63, 2.63, 2.63, 2.63, 2.63, 2.63], "Zr": [3.17, 3.17, 3.17, 3.17, 3.17, 3.17]}, "guest's Bader charge, e": 0.94, "guest's Bader volume, Å³": 16.2, "guest's moment, μB": 0.0, "relaxation volume, Å³": 8.2, "those distances in the perfect crystal, Å": {"B": [2.55, 2.55, 2.55, 2.55, 2.55, 2.55, 2.55, 2.55, 2.55, 2.55, 2.55, 2.55], "Zr": [3.17, 3.17, 3.17, 3.17, 3.17, 3.17]}, "guest's distance from the site, Å": 0.0, "largest move of a host atom, Å": 0.09, "strain energy of the fixed cell, eV": 0.03, "atoms around the guest (x y z from it, Å)": "B 1.62 -0.93 1.85; B -1.61 0.93 -1.86; B -1.61 0.93 1.86; B -1.61 -0.93 1.86; B 0.00 -1.86 1.86; B -1.61 -0.93 -1.86; B 1.62 -0.93 -1.85; B 0.00 -1.86 -1.86; B 0.00 1.87 -1.86; B 1.62 0.93 -1.86; B 0.00 1.87 1.86; B 1.62 0.93 1.86; Zr -1.58 -2.75 0.00; Zr -3.17 0.00 0.00; Zr 1.59 -2.75 0.00; Zr -1.58 2.75 0.00; Zr 1.59 2.75 0.00; Zr 3.17 0.00 0.00"}}, "on the B site": {"solution energy, eV": {"against pure B": {"r²SCAN": 10.03, "PBEsol": 9.77, "RPBE": 9.92, "optB86b-vdW": 9.82}, "Zr-rich": {"r²SCAN": 8.43, "PBEsol": 8.15, "RPBE": 8.43, "optB86b-vdW": 8.24}, "B-rich": {"r²SCAN": 10.03, "PBEsol": 9.77, "RPBE": 9.92, "optB86b-vdW": 9.82}}, "agreement": "r²SCAN, PBEsol, RPBE and optB86b-vdW put its value against pure B from 9.77 to 10.03 eV, a spread of 3% of r²SCAN's value.", "in r²SCAN": {"guest's nearest atoms' distances, Å": {"B": [2.17, 2.17, 2.17], "Zr": [2.71, 2.71, 2.71, 2.71, 2.71, 2.71]}, "guest's Bader charge, e": -0.79, "guest's Bader volume, Å³": 19.3, "guest's moment, μB": 0.0, "relaxation volume, Å³": 23.1, "those distances in the perfect crystal, Å": {"B": [1.83, 1.83, 1.83]}, "guest's distance from the site, Å": 0.0, "largest move of a host atom, Å": 0.35, "strain energy of the fixed cell, eV": 0.21, "atoms around the guest (x y z from it, Å)": "B -1.88 1.09 0.00; B 0.00 -2.17 0.00; B 1.88 1.09 0.00; Zr 0.00 1.94 -1.90; Zr 0.00 1.94 1.90; Zr -1.68 -0.97 -1.90; Zr 1.68 -0.97 -1.90; Zr 1.68 -0.97 1.90; Zr -1.68 -0.97 1.90; B 3.23 0.01 0.00; B 1.61 -2.80 0.00; B 1.62 2.80 0.00; B -1.61 -2.80 0.00; B -3.23 0.01 0.00; B -1.63 2.80 0.00"}}}, "compared": {"Zr-rich": {"lowest of these sites": {"r²SCAN": "B site", "PBEsol": "Zr site", "RPBE": "Zr site", "optB86b-vdW": "Zr site"}, "each route's highest saddle over the guest on its lowest site, eV": {"by Zr vacancies": {"r²SCAN": 10.06, "PBEsol": 10.69, "RPBE": 9.77, "optB86b-vdW": 10.24}}}, "B-rich": {"lowest of these sites": {"r²SCAN": "Zr site", "PBEsol": "Zr site", "RPBE": "Zr site", "optB86b-vdW": "Zr site"}, "each route's highest saddle over the guest on its lowest site, eV": {"by Zr vacancies": {"r²SCAN": 6.77, "PBEsol": 7.45, "RPBE": 6.78, "optB86b-vdW": 7.08}}}}, "notes_on_the_results": {"doubts": ["The route by Zr vacancies has doubts, which its own record lists."]}, "run_times": ["r²SCAN relaxation of the perfect supercell, in our DFT code (192 atoms): 78 s on 16 vCPUs (AMD EPYC).", "r²SCAN single points at the full cutoff, on the fine mesh with a search for lower electronic states, and on the coarse mesh, in our DFT code (192 atoms): 706 s on 16 vCPUs (Intel Xeon).", "single points in PBEsol, RPBE, optB86b-vdW, in our DFT code (192 atoms): 275 s on 8 vCPUs (AMD EPYC).", "relaxations of a reference crystal or molecule in each functional, in our DFT code, 8 runs (2 to 36 atoms): 6 to 50 s each on 8 vCPUs (AMD EPYC, Intel Xeon 6975P-C).", "a search for single sites' forms with the learned potential PET-OMat-S 1.0, which only proposes structures, 2 runs (192 atoms): 73 to 201 s each on 4 vCPUs (AMD EPYC, Intel Xeon).", "r²SCAN relaxations of one site, in our DFT code, 2 runs (192 atoms): 117 to 173 s each on 8 vCPUs (AMD EPYC 9755).", "r²SCAN single points at the full cutoff, on the fine mesh with a search for lower electronic states, and on the coarse mesh, in our DFT code, 2 runs (192 atoms): 31 to 47 s each on one H100.", "single points in PBEsol, RPBE, optB86b-vdW, in our DFT code, 2 runs (192 atoms): 10 to 11 s each on one H100."]}